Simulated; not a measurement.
{"formula": "LaFe2P2", "space_group": "I4/mmm", "property": "magnetic ordering temperature, exchange couplings and magnons", "method": {"name": "r²SCAN linear response, with a classical Monte Carlo", "program": "The DFT code and UppASD 6.0.2"}, "notes": ["The spins are turned slightly, with all the electrons free to relax, and the energy is mapped on E = −Σ J e·e over pairs of unit vectors, so a positive J favours parallel spins.", "The Curie–Weiss temperature is much rougher than an ordering temperature, and can have the wrong sign where couplings compete.", "A coupling's neighbours are the number of such pairs that an atom of its first site has, on average.", "The remaining notes are on the crystal's structure and ground state.", "r²SCAN puts the magnetic metals Cr, Fe and Co too low in energy beside many of their compounds, so one that has been made can seem unstable, most of all where that element is among its competing phases.", "In square sheets of Fe in tetrahedra, r²SCAN gives moments that are too large, and often a gap. Real crystals with such sheets are mostly metals, with smaller moments or, as in FeSe and LiFeAs, no magnetic order.", "r²SCAN can give a metal moments that are too large, or that the real one lacks, and can choose the wrong order."], "caution": "Some of these results are doubtful; see the notes after them.", "values": {"neel_temperature_K": 662, "mean_field_temperature_K": 895, "curie_weiss_temperature_K": -799, "model_keeps_the_order": true, "magnon_bandwidth_meV": 413, "fastest_magnon_speed_km_per_s": 110, "mean_spins_with_what_they_induce_μB": {"Fe": 2.37}, "chief_couplings": [{"pair": "Fe–Fe", "distance_Å": 2.69, "neighbours": 2, "spins": "opposed", "J_meV": -66.6}, {"pair": "Fe–Fe", "distance_Å": 2.69, "neighbours": 2, "spins": "parallel", "J_meV": 32.1}, {"pair": "Fe–Fe", "distance_Å": 3.81, "neighbours": 4, "spins": "opposed", "J_meV": -41.2}, {"pair": "Fe–Fe", "distance_Å": 5.38, "neighbours": 2, "spins": "parallel", "J_meV": 5.0}, {"pair": "Fe–Fe", "distance_Å": 5.38, "neighbours": 2, "spins": "parallel", "J_meV": -1.3}, {"pair": "Fe–Fe", "distance_Å": 5.83, "neighbours": 2, "spins": "opposed", "J_meV": -12.5}, {"pair": "Fe–Fe", "distance_Å": 6.42, "neighbours": 4, "spins": "opposed", "J_meV": 7.1}, {"pair": "Fe–Fe", "distance_Å": 6.42, "neighbours": 4, "spins": "parallel", "J_meV": -4.2}, {"pair": "Fe–Fe", "distance_Å": 6.96, "neighbours": 8, "spins": "parallel", "J_meV": 4.6}]}, "structure": {"cell": {"a": 3.807, "c": 11.661}, "sites": [["La", "2a", 0, 0, 0], ["Fe", "4d", 0, 0.5, 0.25], ["P", "4e", 0, 0, 0.3578]], "relaxed_in": "r²SCAN", "starting_structure": "a calculated one from the Materials Project"}, "ground_state": {"method": "r²SCAN", "program": "dft", "energy_above_hull_meV_per_atom": 7, "magnetic_order": "antiferromagnetic"}, "notes_on_the_results": {"notes": ["The state that began with all its spins parallel has lost its moments, and lies 107 meV per spin above this order in r²SCAN, which is far less than parallel spins do in the model. So its spins don't follow the model, and none of these values can be relied on.", "In this calculation it is a metal.", "All of one atom's couplings add up to: Fe +378 meV. In such a sum each counts as positive where it favours this order. The model fades them out between 12 and 24 Å, and each sum is of the faded ones, though the chief couplings are given whole. Pairs that the crystal's symmetry relates have different couplings in this order, which no Heisenberg model on a rigid lattice would give. One cause may be that the order strains the cell, so that the pairs' lengths differ from those listed by up to 0.08 Å. The couplings are therefore averaged for all but the magnons, and then add up to: Fe +231 meV. In the model, parallel spins lie 219 meV per spin above this order, with the structure held.", "In the model this order is stable against every small turn, so no spiral, canting or other order lies lower.", "The magnons are from linear spin-wave theory without anisotropy. The long waves' speed in the slowest direction couldn't be settled. The higher magnons would be broadened by the electrons' spin flips.", "The response is on a k-mesh of 720 points, with a smearing of 0.1 eV.", "A metal's distant couplings converge slowly. In our test on 142 metals of up to 16 atoms, by the force theorem, a k-mesh 1.5 times as fine, with the couplings faded out by 36 Å, changed the mean-field temperature by a median 1%. It changed those stiffnesses and magnon speeds that we would give as values by a median 3%, and one in ten by over 14%, and it reversed the order's stability against small turns in 9 of the metals.", "The remaining notes are on the crystal's structure and ground state.", "In its magnetic order, a distortion strains the crystal by up to 1.5%, which is averaged out in the structure that is given."]}, "run_times": {"this_property": ["r²SCAN single point (10 atoms, 96 k-points, spin-polarised, light settings): 8 s on 4 vCPUs (AMD EPYC).", "r²SCAN single point with exchange couplings (10 atoms, 720 k-points, spin-polarised): 6.8 min on 8 vCPUs (Intel Xeon).", "UppASD, classical Heisenberg Monte Carlo temperature scan with the model's ground state and spin waves (4 spins and 2,732 couplings per cell, supercells of some thousands of spins): 5.8 min on 4 vCPUs (AMD EPYC).", "Together these used 78 vCPU-minutes."]}}